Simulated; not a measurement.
{"property": "binding energies and charge levels of a defect pair", "host": "wurtzite GaN", "formula": "GaN", "space_group": "P6_3mc", "defect": "Ca on a site of Ga next to a vacancy of Ga", "symbol": "Ca_Ga–v_Ga", "method": "The defects' values and the gaps are calculated by DFT, and not measured. The main ones are the hybrid HSE06's, with r²SCAN's beside them where those were obtained. The program is the DFT code (and for some runs version 0.2.0), a plane-wave PAW code, at 420 eV, with one mean-value k-point in each supercell. In every functional the cell is held at r²SCAN's lattice, and the host's sites and the distances between them are r²SCAN's. At each charge r²SCAN relaxed many starts in the small cell (sites, bonds made or broken, spins and random moves), and the best of those in the main cell. HSE06 then relaxed the best few at the charges that might be stable, with further starts where a carrier might settle on one atom. Charged cells have Kumagai and Oba's correction (Phys. Rev. B 89, 195205), by our own code, with the static permittivity. Band edges are the perfect crystal's in the same functional, a hybrid's from a coarse mesh plus r²SCAN's change to a fine one, and they aren't shifted to the measured gap. As a check of the size, r²SCAN's lowest structures were relaxed again in the large cell. There is no spin–orbit coupling, dispersion term or vibrational energy. Each run's spin is collinear and fixed. Open shells with no net spin were tried only on dangling bonds in a covalent crystal, or where some moments had turned over by themselves. Holes on separate anions were mostly tried only with parallel spins, so their net spin is undecided.", "known_error": "Against 60 measured levels of pairs, most of them in Si and none a deep one in an oxide, this method's HSE06 missed by 0.09 eV on average and by at most 0.42, so close levels or spins may be in the wrong order, and 14 of the 60 came out metastable or at or beyond a band's edge. Against 18 measured binding energies HSE06 missed by 0.21 eV on average and by at most 0.74, nearly always binding too strongly. Other functionals' values weren't checked against measurements. Levels in wide-gap oxides and nitrides are probably less sure, since they move with the share of exact exchange. The large cell moved about 95% of r²SCAN's levels and bindings by 0.09 eV or less, though it tends to move a layered host's further. Searching 61 defects again, with three times the random moves, found a lower state in HSE06 for 5 of them, by 0.2 to 0.5 eV, and at 7 of 183 stable charges.", "definitions": "The two parts are nearest neighbours of their kinds of site, and an interstitial lies beside its partner or on an atom beside it. A binding energy is the separate parts' energy less the pair's, so it's positive where they attract. At a fixed charge the parts share it in the cheapest way that their counted states allow, which may leave a hole (h⁺) or an electron (e⁻) to the crystal. At a given Fermi level each has its own stable charge, and electrons come and go at that level. A neutral defect is the lowest of its neutral state and its charged ones with their carriers given to the crystal, at the band's edge or self-trapped. Each charge has the lowest sites, shape and spin that were found for it, so a level may join states on unlike sites. Levels are thermodynamic. Stable charges, structures and unlabelled values are HSE06's. A level at or just beyond an edge is of a localised state, and may lie inside the real gap, above all where HSE06's is too narrow. Another functional's values are for the same charges, from its own valence band, and may lie outside its own gap. They're left out where no such state was obtained in it, or its lowest isn't counted. A state isn't counted if a carrier has over 30% of its weight spread on the far half of the atoms, so shallow, hydrogen-like levels are missing, and such a donor or acceptor shows as charged across the gap. Nor is one in which the host breaks down at an extreme charge, by joining its anions with more holes than the parts bring or by further atoms leaving their sites, though most that have a milder charge's shape do count, as do most pairs with v_O at +2. Such states weren't searched in full. A state's energy is its cell's less the perfect cell's, with its electrons exchanged at the valence band's top and no reservoir for its atoms. Its nearest atoms are in Å from its middle. An atom's moment is the spin in its share of the cell, which can be a neighbour's dangling bond's. A small v is a vacancy.", "notes_with_values_in_HSE06_unless_they_name_another_method": ["Some of these results are doubtful; see the notes after them."], "band_gap_eV": {"HSE06": 3.2, "r2SCAN": 2.35}, "binding_energies": {"at_fixed_charge": [{"reaction": "Ca_Ga(+1) + v_Ga(+1) → Ca_Ga–v_Ga(+2)", "binding_eV": {"HSE06": 2.64}}, {"reaction": "Ca_Ga(0) + v_Ga(+1) → Ca_Ga–v_Ga(+1)", "binding_eV": {"HSE06": 2.28, "r2SCAN": 1.82, "r2SCAN_in_the_large_cell": 1.78}}, {"reaction": "Ca_Ga(-1) + v_Ga(+1) → Ca_Ga–v_Ga(0)", "binding_eV": {"HSE06": 1.85, "r2SCAN": 1.53, "r2SCAN_in_the_large_cell": 1.46}}, {"reaction": "Ca_Ga(-1) + v_Ga(0) → Ca_Ga–v_Ga(-1)", "binding_eV": {"HSE06": 0.84, "r2SCAN": 0.42, "r2SCAN_in_the_large_cell": 0.38}}, {"reaction": "Ca_Ga(-1) + v_Ga(-2) → Ca_Ga–v_Ga(-3)", "binding_eV": {"HSE06": -0.38, "r2SCAN": -0.41, "r2SCAN_in_the_large_cell": -0.39}}, {"reaction": "Ca_Ga(-1) + v_Ga(-3) → Ca_Ga–v_Ga(-4)", "binding_eV": {"HSE06": -0.92, "r2SCAN": -0.93, "r2SCAN_in_the_large_cell": -0.94}}], "by_fermi_level_in_HSE06": [{"fermi_level": "the valence band's top", "reaction": "Ca_Ga(+1) + v_Ga(+1) → Ca_Ga–v_Ga(+2)", "binding_eV": {"HSE06": 2.64}}, {"fermi_level": "mid-gap", "reaction": "Ca_Ga(-1) + v_Ga(-1) → Ca_Ga–v_Ga(0) + 2 e⁻", "binding_eV": {"HSE06": 0.79}}, {"fermi_level": "the conduction band's bottom", "reaction": "Ca_Ga(-1) + v_Ga(-3) → Ca_Ga–v_Ga(-4)", "binding_eV": {"HSE06": -0.92}}], "between_neutral_defects_in_HSE06": {"binding_eV": {"HSE06": 2.08}, "with_their_carriers_in_the_crystal": []}, "further_apart_in_r2SCAN": {"charge": -4, "about": "Some pairings beyond nearest neighbours, on the nearest pair's kinds of site, each relaxed once at its spin, with no search. A negative energy means that it's bound more strongly.", "pairings": [{"sites_apart_Å": 4.5, "energy_above_the_nearest_pair_eV": {"r2SCAN": -0.14}}, {"sites_apart_Å": 4.5, "energy_above_the_nearest_pair_eV": {"r2SCAN": -0.11}}, {"sites_apart_Å": 4.5, "energy_above_the_nearest_pair_eV": {"r2SCAN": -0.1}}, {"sites_apart_Å": 4.5, "energy_above_the_nearest_pair_eV": {"r2SCAN": -0.07}}]}}, "stable_charges_in_HSE06": [2, 1, 0, -1, -3, -4], "charge_transition_levels": [{"transition": "(+2/+1)", "above_valence_band_eV": {"HSE06": 0.38, "r2SCAN": -0.15, "r2SCAN_in_the_large_cell": -0.13}, "below_conduction_band_in_HSE06_eV": 2.81}, {"transition": "(+1/0)", "above_valence_band_eV": {"HSE06": 0.92, "r2SCAN": 0.45, "r2SCAN_in_the_large_cell": 0.48}, "below_conduction_band_in_HSE06_eV": 2.28}, {"transition": "(0/-1)", "above_valence_band_eV": {"HSE06": 1.73, "r2SCAN": 1.15, "r2SCAN_in_the_large_cell": 1.12}, "below_conduction_band_in_HSE06_eV": 1.46}, {"transition": "(-1/-3)", "above_valence_band_eV": {"HSE06": 2.23, "r2SCAN": 1.59, "r2SCAN_in_the_large_cell": 1.57}, "below_conduction_band_in_HSE06_eV": 0.96}, {"transition": "(-3/-4)", "above_valence_band_eV": {"HSE06": 2.76, "r2SCAN": 2.26, "r2SCAN_in_the_large_cell": 2.28}, "below_conduction_band_in_HSE06_eV": 0.44}], "levels_of_metastable_charges_between": [{"transition": "(-1/-2)", "above_valence_band_eV": {"HSE06": 2.41, "r2SCAN": 1.57}, "below_conduction_band_in_HSE06_eV": 0.79}, {"transition": "(-2/-3)", "above_valence_band_eV": {"HSE06": 2.06, "r2SCAN": 1.61}, "below_conduction_band_in_HSE06_eV": 1.14}], "parts_alone": {"Ca_Ga": {"stable_charges_in_HSE06": [1, 0, -1], "charge_transition_levels": [{"transition": "(+1/0)", "above_valence_band_eV": {"HSE06": 0.03}, "below_conduction_band_in_HSE06_eV": 3.17}, {"transition": "(0/-1)", "above_valence_band_eV": {"HSE06": 0.49, "r2SCAN": 0.16, "r2SCAN_in_the_large_cell": 0.16}, "below_conduction_band_in_HSE06_eV": 2.71}]}, "v_Ga": {"stable_charges_in_HSE06": [1, 0, -1, -2, -3], "charge_transition_levels": [{"transition": "(+1/0)", "above_valence_band_eV": {"HSE06": 0.72, "r2SCAN": 0.04, "r2SCAN_in_the_large_cell": 0.04}, "below_conduction_band_in_HSE06_eV": 2.48}, {"transition": "(0/-1)", "above_valence_band_eV": {"HSE06": 1.42, "r2SCAN": 0.98, "r2SCAN_in_the_large_cell": 1.0}, "below_conduction_band_in_HSE06_eV": 1.78}, {"transition": "(-1/-2)", "above_valence_band_eV": {"HSE06": 1.83, "r2SCAN": 1.36, "r2SCAN_in_the_large_cell": 1.35}, "below_conduction_band_in_HSE06_eV": 1.37}, {"transition": "(-2/-3)", "above_valence_band_eV": {"HSE06": 2.22, "r2SCAN": 1.74, "r2SCAN_in_the_large_cell": 1.74}, "below_conduction_band_in_HSE06_eV": 0.98}]}}, "states": [{"method": "HSE06", "charge": 2, "stable_for_fermi_levels_eV": [0.0, 0.38], "net_spin_μB": 2, "structure": "One N lies between the sites, with 1 N at 1.23 Å, 2 Ga at 2.18 to 2.19 Å and 1 Ca at 2.57 Å. One N lies between the sites, with 1 N at 1.23 Å and 2 Ga at 2.12 Å. One Ca lies 0.41 Å from a 4-fold site of Ga, with 4 N at 2.23 to 2.57 Å. A 4-fold site of N is empty, 1.05 Å from the N, 2.24 Å from the N and 1.54 Å from the Ca. A 4-fold site of Ga is empty, 1.65 Å from the N, 1.67 Å from the N and 2.84 Å from the Ca. A 4-fold site of N is empty, 2.25 Å from the N, 1.08 Å from the N and 4.52 Å from the Ca. Its largest moments, in μB, are 0.87 on N and 0.86 on N.", "energy_eV": {"HSE06": 5756.341}, "of_which_Kumagai_Oba_correction_eV": 0.44, "nearest_atoms": ["N -0.50 0.12 -0.35", "N 0.09 1.19 -0.37", "Ca -0.65 -2.35 0.38", "Ga 0.88 1.80 -2.24", "Ga -0.89 2.81 0.59", "Ga -2.46 0.23 0.61", "Ga -0.64 -0.82 -2.33", "N 0.88 0.04 2.76", "N 2.69 -1.02 -0.20", "N 1.03 -3.71 -0.15", "N -2.40 -3.66 -0.14", "N -0.71 -2.69 2.61", "Ga 2.80 2.97 0.67", "N -2.47 1.98 -0.11"], "next_state_found": {"method": "HSE06", "higher_by_eV": {"HSE06": 0.35}, "net_spin_μB": 4, "structure": "One N lies between the sites, with 1 N at 1.25 Å and 1 Ca at 2.50 Å. One Ca lies 0.44 Å from a 4-fold site of Ga, with 4 N at 2.23 to 2.50 Å. A 4-fold site of N is empty, 1.08 Å from the N and 1.52 Å from the Ca. A 4-fold site of Ga is empty, 1.32 Å from the N and 2.80 Å from the Ca. The two empty sites are 1.95 Å apart. Those two atoms are 2.50 Å apart. Of the host's other atoms, these have drawn apart: N–Ga from 1.95 to 3.12 Å. Its largest moments, in μB, are 0.87 on N, 0.86 on N, 0.83 on N and 0.68 on N."}}, {"method": "HSE06", "charge": 1, "stable_for_fermi_levels_eV": [0.38, 0.92], "net_spin_μB": 1, "structure": "One N lies between the sites, with 1 N at 1.23 Å, 2 Ga at 2.16 to 2.17 Å and 1 Ca at 2.56 Å. One N lies between the sites, with 1 N at 1.23 Å and 2 Ga at 2.10 to 2.11 Å. One Ca lies 0.45 Å from a 4-fold site of Ga, with 4 N at 2.24 to 2.56 Å. A 4-fold site of N is empty, 1.07 Å from the N, 2.25 Å from the N and 1.51 Å from the Ca. A 4-fold site of Ga is empty, 1.69 Å from the N, 1.70 Å from the N and 2.76 Å from the Ca. A 4-fold site of N is empty, 2.26 Å from the N, 1.09 Å from the N and 4.45 Å from the Ca. Its largest moments, in μB, are 0.84 on N.", "energy_eV": {"HSE06": 5756.724}, "of_which_Kumagai_Oba_correction_eV": 0.059, "nearest_atoms": ["N -0.53 0.12 -0.39", "N 0.07 1.19 -0.40", "Ca -0.60 -2.30 0.44", "N 0.87 0.00 2.52", "Ga 0.87 1.78 -2.24", "Ga -0.89 2.79 0.59", "Ga -0.65 -0.83 -2.33", "Ga -2.45 0.23 0.61", "N 2.69 -1.03 -0.20", "N 1.03 -3.71 -0.15", "N -0.71 -2.71 2.65", "N -2.37 -3.65 -0.13", "Ga 2.79 2.95 0.68", "N -2.48 1.98 -0.11"], "next_state_found": {"method": "HSE06", "higher_by_eV": {"HSE06": 0.44}, "net_spin_μB": 3, "structure": "One Ca lies 0.43 Å from a 4-fold site of Ga, with 4 N at 2.23 to 2.46 Å. A 4-fold site of Ga is empty, 2.80 Å from the Ca. Of the host's other atoms, these have drawn together: N–N from 3.18 to 1.36 Å. Of the host's other atoms, these have drawn apart: N–Ga from 1.95 to 3.25 Å. Its largest moments, in μB, are 0.87 on N, 0.86 on N, 0.49 on N and 0.40 on N."}}, {"method": "HSE06", "charge": 0, "stable_for_fermi_levels_eV": [0.92, 1.73], "net_spin_μB": 0, "structure": "One N lies between the sites, with 1 N at 1.23 Å, 2 Ga at 2.15 to 2.16 Å and 1 Ca at 2.54 Å. One N lies between the sites, with 1 N at 1.23 Å and 2 Ga at 2.09 to 2.10 Å. One Ca lies 0.53 Å from a 4-fold site of Ga, with 4 N at 2.23 to 2.54 Å. A 4-fold site of N is empty, 1.08 Å from the N, 2.25 Å from the N and 1.48 Å from the Ca. A 4-fold site of Ga is empty, 1.72 Å from the N, 1.72 Å from the N and 2.66 Å from the Ca. A 4-fold site of N is empty, 2.26 Å from the N, 1.10 Å from the N and 4.37 Å from the Ca.", "energy_eV": {"HSE06": 5757.644}, "of_which_Kumagai_Oba_correction_eV": 0, "nearest_atoms": ["N -0.56 0.12 -0.40", "N 0.04 1.19 -0.40", "Ca -0.50 -2.27 0.45", "N 0.82 0.00 2.57", "N 2.52 -1.00 -0.16", "Ga 0.86 1.75 -2.24", "Ga -0.91 2.77 0.60", "Ga -0.65 -0.84 -2.32", "Ga -2.47 0.21 0.61", "N 1.05 -3.74 -0.16", "N -0.72 -2.72 2.65", "Ga 2.78 2.91 0.68", "N -2.35 -3.63 -0.12", "N -2.50 1.97 -0.11"], "next_state_found": {"method": "HSE06", "higher_by_eV": {"HSE06": 0.04}, "net_spin_μB": 0, "structure": "One N lies between the sites, with 1 N at 1.23 Å, 2 Ga at 2.16 Å and 1 Ca at 2.54 Å. One N lies between the sites, with 1 N at 1.23 Å and 2 Ga at 2.09 to 2.11 Å. One Ca lies 0.52 Å from a 4-fold site of Ga, with 4 N at 2.22 to 2.54 Å. A 4-fold site of N is empty, 1.09 Å from the N, 2.26 Å from the N and 1.48 Å from the Ca. A 4-fold site of N is empty, 2.26 Å from the N, 1.10 Å from the N and 4.38 Å from the Ca. A 4-fold site of Ga is empty, 1.71 Å from the N, 1.72 Å from the N and 2.68 Å from the Ca."}}, {"method": "HSE06", "charge": -1, "stable_for_fermi_levels_eV": [1.73, 2.23], "net_spin_μB": 1, "structure": "One N lies between the sites, with 1 N at 1.35 Å, 2 Ga at 2.04 Å and 1 Ca at 2.43 Å. One N lies between the sites, with 1 N at 1.35 Å and 2 Ga at 1.99 Å. One Ca lies 0.58 Å from a 4-fold site of Ga, with 4 N at 2.24 to 2.43 Å. A 4-fold site of N is empty, 1.00 Å from the N, 2.30 Å from the N and 1.47 Å from the Ca. A 4-fold site of Ga is empty, 1.68 Å from the N, 1.68 Å from the N and 2.61 Å from the Ca. A 4-fold site of N is empty, 2.31 Å from the N, 1.01 Å from the N and 4.33 Å from the Ca. Its largest moments, in μB, are 0.48 on N and 0.39 on N.", "energy_eV": {"HSE06": 5759.377}, "of_which_Kumagai_Oba_correction_eV": 0.275, "nearest_atoms": ["N -0.58 0.05 -0.37", "N 0.09 1.22 -0.37", "Ca -0.47 -2.23 0.45", "Ga -0.88 2.71 0.53", "Ga 0.80 1.74 -2.15", "Ga -2.40 0.20 0.54", "Ga -0.69 -0.78 -2.23", "N 0.81 -0.01 2.60", "N 2.53 -1.02 -0.18", "N 1.04 -3.75 -0.17", "Ga 2.72 2.87 0.65", "N -0.73 -2.72 2.65", "N -2.35 -3.62 -0.13"], "next_state_found": {"method": "HSE06", "higher_by_eV": {"HSE06": 0.04}, "net_spin_μB": 1, "structure": "One N lies between the sites, with 1 N at 1.35 Å, 2 Ga at 2.04 Å and 1 Ca at 2.43 Å. One N lies between the sites, with 1 N at 1.35 Å and 2 Ga at 1.99 Å. One Ca lies 0.57 Å from a 4-fold site of Ga, with 4 N at 2.24 to 2.43 Å. A 4-fold site of N is empty, 1.01 Å from the N, 2.31 Å from the N and 1.46 Å from the Ca. A 4-fold site of N is empty, 2.30 Å from the N, 1.01 Å from the N and 4.34 Å from the Ca. A 4-fold site of Ga is empty, 1.68 Å from the N, 1.69 Å from the N and 2.62 Å from the Ca. Its largest moments, in μB, are 0.48 on N and 0.39 on N."}}, {"method": "HSE06", "charge": -2, "stable_for_fermi_levels_eV": null, "net_spin_μB": 2, "structure": "One Ca lies 0.36 Å from a 4-fold site of Ga, with 5 N at 2.18 to 2.82 Å. A 4-fold site of Ga is empty, 2.86 Å from the Ca. Its largest moments, in μB, are 0.84 on N and 0.83 on N.", "energy_eV": {"HSE06": 5761.782}, "of_which_Kumagai_Oba_correction_eV": 0.893}, {"method": "HSE06", "charge": -3, "stable_for_fermi_levels_eV": [2.23, 2.76], "net_spin_μB": 1, "structure": "One Ca lies 0.39 Å from a 4-fold site of Ga, with 5 N at 2.18 to 2.79 Å. A 4-fold site of Ga is empty, 2.84 Å from the Ca. Its largest moments, in μB, are 0.85 on N.", "energy_eV": {"HSE06": 5763.844}, "of_which_Kumagai_Oba_correction_eV": 1.807, "nearest_atoms": ["Ca -0.77 0.45 1.10", "N 0.78 -2.45 -1.76", "N 2.53 0.56 -1.76", "N -1.01 0.59 -1.67", "N 1.11 -0.64 1.03", "N -0.81 2.63 0.75", "N -2.69 -0.60 0.75", "N -0.81 0.47 3.49"], "next_state_found": {"method": "HSE06", "higher_by_eV": {"HSE06": 0.11}, "net_spin_μB": 1, "structure": "One Ca lies on a 4-fold site of Ga, with 4 N at 2.19 to 2.26 Å. A 4-fold site of Ga is empty, 3.00 Å from the Ca. Its largest moments, in μB, are 0.84 on N."}}, {"method": "HSE06", "charge": -4, "stable_for_fermi_levels_eV": [2.76, 3.2], "net_spin_μB": 0, "structure": "One Ca lies 0.41 Å from a 4-fold site of Ga, with 4 N at 2.21 to 2.32 Å. A 4-fold site of Ga is empty, 2.76 Å from the Ca. Of the host's other atoms, these have drawn together: N–Ga from 3.23 to 2.01 Å. Of the host's other atoms, these have drawn apart: Ga–N from 1.95 to 2.70 Å.", "energy_eV": {"HSE06": 5766.599}, "of_which_Kumagai_Oba_correction_eV": 2.938, "nearest_atoms": ["Ca -0.70 0.40 -1.12", "N -1.07 0.61 1.05", "N 0.68 -2.40 0.39", "N 2.44 0.61 0.39", "N 0.98 -0.56 -2.22", "N 0.73 -0.42 3.40", "N -0.88 2.49 -2.12", "N -2.60 -0.47 -2.13", "Ga -0.83 0.48 3.04"], "next_state_found": {"method": "HSE06", "higher_by_eV": {"HSE06": 0.38}, "net_spin_μB": 0, "structure": "One Ca lies 0.37 Å from a 4-fold site of Ga, with 5 N at 2.10 to 2.85 Å. A 4-fold site of Ga is empty, 2.83 Å from the Ca."}}], "search": {"charges_tried": [-6, -5, -4, -3, -2, -1, 0, 1, 2, 3, 4], "r2SCAN_relaxations_in_the_small_cell": 631, "r2SCAN_relaxations_in_the_main_cell": 72, "HSE06_relaxations": 54}, "host_crystal": {"lattice": "relaxed in r²SCAN", "primitive_cell_Å": ["3.1830 0.0000 0.0000", "-1.5915 2.7566 0.0000", "0.0000 0.0000 5.1833"], "atoms_Å": ["Ga 0.0000 1.8377 0.0001", "Ga 1.5915 0.9189 2.5917", "N 0.0000 1.8377 1.9530", "N 1.5915 0.9189 4.5447"], "static_permittivity_in_r2SCAN_xx_yy_zz": [9.6, 9.6, 10.6], "supercells": {"small": {"atoms": 72, "nearest_image_Å": 9.9}, "main": {"atoms": 156, "nearest_image_Å": 12.6, "matrix": [[3, -1, 1], [-2, -3, 2], [1, -2, -2]], "k_point": [0.23, 0.27, 0.25]}, "large": {"atoms": 312, "nearest_image_Å": 16.4}}}, "notes_on_the_results": {"notes_with_values_in_HSE06_unless_they_name_another_method": ["Ca_Ga–v_Ga(+2) is metastable: in r²SCAN the same atoms are 0.81 eV lower as another defect, which isn't counted and wasn't itself searched. There: One N lies 0.45 Å from a 4-fold site of Ga, with 1 N at 1.18 Å and 1 Ca at 2.89 Å. One Ca lies 0.55 Å from a 4-fold site of Ga, with 4 N at 2.22 to 2.89 Å. A 4-fold site of N is empty, 1.95 Å from the N and 1.43 Å from the Ca. Those two atoms are 2.89 Å apart.", "Ca_Ga–v_Ga(+2) has more of the host's atoms off their sites than at -4, so its further carriers may be held by the rearranged host as much as by the defect.", "Ca_Ga–v_Ga(+1) is metastable: in r²SCAN the same atoms are 0.33 eV lower as another defect, which isn't counted and wasn't itself searched. There: One N lies 0.61 Å from a 4-fold site of Ga, with 2 N at 1.45 to 1.46 Å and 1 Ca at 2.80 Å. One Ca lies 0.58 Å from a 4-fold site of Ga, with 4 N at 2.22 to 2.80 Å. A 4-fold site of N is empty, 1.94 Å from the N and 1.42 Å from the Ca. Those two atoms are 2.80 Å apart. Its largest moments, in μB, are 0.60 on N.", "Ca_Ga–v_Ga(+1) has more of the host's atoms off their sites than at -4, so its further carriers may be held by the rearranged host as much as by the defect.", "Ca_Ga–v_Ga(0) has more of the host's atoms off their sites than at -4, so its further carriers may be held by the rearranged host as much as by the defect.", "Ca_Ga–v_Ga(-1) has more of the host's atoms off their sites than at -4, so its further carriers may be held by the rearranged host as much as by the defect.", "Ca_Ga–v_Ga(-4) has a charge correction of 2.9 eV, so its energy is less sure.", "Ca_Ga–v_Ga(-4) fits a point charge poorly, so its correction may be off by 0.2 eV, by a rough estimate.", "In r²SCAN, at some Fermi levels, the atoms of Ca_Ga–v_Ga are lower as another defect of charge +2, which isn't counted. There: One N lies 0.45 Å from a 4-fold site of Ga, with 1 N at 1.18 Å and 1 Ca at 2.89 Å. One Ca lies 0.55 Å from a 4-fold site of Ga, with 4 N at 2.22 to 2.89 Å. A 4-fold site of N is empty, 1.95 Å from the N and 1.43 Å from the Ca. Those two atoms are 2.89 Å apart.", "Ca_Ga–v_Ga(+2) has a state in which atoms of the host have joined or left their sites to take the further holes, which isn't counted. It would lie under the less positive charges for a Fermi level below 0.51 eV. The state that is given lies 0.13 eV above it.", "Ca_Ga–v_Ga(+3) has a state in which atoms of the host have joined or left their sites to take the further holes, which isn't counted. It would lie under the less positive charges for a Fermi level below 0.35 eV.", "v_Ga(+1) has another spin within 0.1 eV, so its spin is undecided.", "v_Ga(0) has another spin within 0.1 eV, so its spin is undecided.", "v_Ga(+2) has a state in which atoms of the host have joined or left their sites to take the further holes, which isn't counted. It would lie under the less positive charges for a Fermi level below 0.34 eV.", "v_Ga(+3) has a state in which atoms of the host have joined or left their sites to take the further holes, which isn't counted. It would lie under the less positive charges for a Fermi level below 0.28 eV."]}, "run_times": ["search of many r²SCAN relaxations, four at a time, in the small cell, 16 runs (71 to 72 atoms): 544 to 3,095 s each on 16 vCPUs (AMD EPYC, Intel Xeon).", "r²SCAN relaxation, in the main cell, 77 runs: 49 to 671 s each on 8 vCPUs (AMD EPYC, Intel Xeon).", "HSE06 band edges, in the primitive cell (4 atoms): 11 s on 32 vCPUs (AMD EPYC).", "r²SCAN band edges, in the primitive cell, 2 runs (4 atoms): 6 to 9 s each on 32 vCPUs (AMD EPYC).", "HSE06 relaxation, in the main cell, 55 runs: 6 to 27 s each on one H100.", "r²SCAN relaxation, in the large cell: 58 s on 32 vCPUs (AMD EPYC).", "r²SCAN relaxation, in the large cell, 6 runs: 7 to 12 s each on one H100."]}